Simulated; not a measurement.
{"formula": "KMgAlH6", "space_group": "P312", "property": "Bader charges", "method": {"name": "r²SCAN, with Bader's analysis of the density", "program": "our DFT code", "known_error": "In our tests on over 100 crystals, our DFT code's and VASP's mean charges of an element differed by 0.01 e in the median, and by about 0.3 e at most, in perchlorates, where our DFT code's match a calculation with all the electrons."}, "notes": ["A Bader charge is not an oxidation state: in a salt it's usually smaller, and in an alloy it also counts how the atoms share the space.", "Our own script averages the atoms' charges, and gives any maximum of the density on a bond between two like atoms of a non-metal or metalloid to those atoms.", "The remaining notes are on the crystal's structure and ground state.", "The gap in r²SCAN is typically 20 to 30% too narrow, by our tests."], "structure": {"cell": {"a": 4.906, "c": 5.655}, "sites": [["K", "1a", 0, 0, 0], ["Mg", "1d", "1/3", "2/3", 0.5], ["Al", "1f", "2/3", "1/3", 0.5], ["H", "6l", 0.3902, 0.0282, 0.6775]], "relaxed_in": "r²SCAN", "starting_structure": "a calculated one from the Alexandria database"}, "values": {"mean_charges_e": {"K": 0.84, "Mg": 1.68, "Al": 2.38, "H": -0.82}, "mean_basin_volumes_Å3": {"K": 22.8, "Mg": 5.7, "Al": 4.5, "H": 13.9}}, "ground_state": {"method": "r²SCAN", "program": "our DFT code", "energy_above_hull_meV_per_atom": 17, "magnetic_order": "none"}, "run_times": {"this_property": ["Our DFT code, r²SCAN single point with Bader charges (9 atoms, 448 k-points): 13 s on 4 vCPUs (Intel Xeon)."]}}